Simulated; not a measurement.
{"formula": "Sr3Ni4As4", "space_group": "Immm", "property": "optical response and colour of a metal", "method": {"name": "r²SCAN", "program": "dft", "known_error": "In our tests on 21 metals, its reflectance near 633 nm missed the measured one by 4 percentage points in the median, but by 19 to 28 in copper, TiN and AuAl₂, and in an earlier test by 38 in VN."}, "notes": ["The spectrum is that of independent particles, without local fields or spin–orbit coupling. The free electrons' damping isn't calculated, but taken as 0.1 eV. The transitions between bands are smeared by 0.1 eV, and their lifetimes, which would smooth peaks and dips, are left out.", "A reflectance is a flat surface's at normal incidence, and the colour is that of its mirror reflection in daylight. They and ε are means over polarisations. The film is free-standing and has that mean ε, and the sunlight is AM1.5G. The sphere is far smaller than the wavelength, and a value for a range is a mean over photon energy. The dip is the lowest clear local minimum from 390 to 750 nm, and its place is only rough.", "The lowest plasmon is taken as the first energy at which ε₁ rises through zero with an ε₂ under 2, or under 5 if that zero is sharp. The strongest peak of energy loss can lie far higher. Over 8 eV ε₁ often grazes zero, so the plasmon can be many eV wide, and another zero could have counted. Its energy hasn't been tested against measurement."], "values": {"unscreened_plasma_energy_of_free_electrons_eV": 3.09, "least_unscreened_plasma_energy_over_polarisations_eV": 2.43, "polarisation_of_plasmon_and_onset": "along a", "lowest_plasmon_eV": 14.67, "interband_onset_eV": null, "reflectance_percent": {"450 nm": 36, "550 nm": 44, "633 nm": 43, "650 nm": 45}, "permittivity_at_633_nm": {"ε1": 0.11, "ε2": 9.2}, "dip_in_reflectance": {"wavelength_nm": 600, "reflectance_percent": 40}, "interband_ε2": {"0.5 eV": 42, "0.75 eV": 24, "1 eV": 16, "1.25 eV": 15, "1.5 eV": 15, "2 eV": 8.9, "3 eV": 5.2, "5 eV": 6.8}, "colour_CIELAB": {"L*": 72, "a*": -8, "b*": 8, "C*": 11}, "sunlight_absorbed_by_an_opaque_piece_percent": 52, "daylight_through_a_10_nm_film_percent": 41, "width_of_hyperbolic_range_eV": 0.0, "absorption_of_a_small_sphere_in_water_um2_per_um3": {"400 to 700 nm": 27, "700 to 1350 nm": 7.7}, "mean_interband_ε2_from_800_to_2500_nm": 20}, "structure": {"cell": {"a": 4.128, "b": 4.304, "c": 24.008}, "sites": [["Sr", "2a", 0, 0, 0], ["Sr", "4j", 0.5, 0, 0.1506], ["Ni", "4i", 0, 0, 0.2491], ["Ni", "4j", 0.5, 0, 0.3997], ["As", "4i", 0, 0, 0.4428], ["As", "4j", 0.5, 0, 0.3008]], "relaxed_in": "r²SCAN", "starting_structure": "a calculated one from the Alexandria database"}, "ground_state": {"method": "r²SCAN", "program": "dft", "energy_above_hull_meV_per_atom": 42, "magnetic_order": "none"}, "notes_on_the_results": {"notes": ["The free electrons' plasma energy is 3.09 eV (3.7 along a, 3.0 along b and 2.4 along c). The plasmon is given for light polarised along a, where the crystal conducts best. That polarisation's ε₁ first rises through zero at 1.03 eV, but with an ε₂ of 15 that is too damped to count as a plasmon. The lowest zero that is sharp, or has little loss, is the plasmon at 14.67 eV. By axis, the lowest plasmons are: none under 8 eV (a zero at 1.03 eV is too damped) along a, none under 8 eV (a zero at 0.96 eV is too damped) along b and 2.83 eV along c.", "Up to 8 eV, the mean ε₂ of the transitions between bands has a local peak of 7.5 at 4.4 eV. For light polarised along a, the ε₂ of the transitions between bands is already over 1 at 0.3 eV, the lowest energy that is looked at, so no onset is given. A clear window, in which it stays under 1 just above the plasmon, is looked for only where the plasmon lies under 5 eV.", "At 633 nm, by axis, ε is 1.0 + 11i along a, 4.3 + 8.3i along b and −5.0 + 8.7i along c. Depending on the polarisation, it reflects 41% along a, 33% along b and 55% along c, a contrast of 23 points by the unrounded values.", "Between 0.5 and 5 eV, a small sphere of it in water absorbs with its most prominent peak at 2.68 eV, where its cross-section for each volume is 42 μm² per μm³ and ε is −2.0 + 3.5i for the polarisation that absorbs most. The sphere's plasmon needs ε₁ near −3.5 and a small ε₂.", "From 0.97 eV to 2.92 eV, ε₁ is negative for one polarisation and positive for another, and that is the widest of several such stretches. But to count as hyperbolic it has to be larger in size than ε₂ in both, and no such range is 0.05 eV wide. Within that stretch it comes nearest at 1.32 eV, where ε is 2.3 + 16i along a, 8.5 + 7.0i along b and −12 + 21i along c."]}, "run_times": {"this_property": ["r²SCAN single point with independent-particle optics (11 atoms, 288 k-points, 180 bands, k·p interpolation between the k-points): 4.1 min on 4 vCPUs (AMD EPYC)."]}}